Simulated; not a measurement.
{"formula": "C14H8Mn2N12W", "space_group": "P-1", "property": "effective masses", "method": {"name": "r²SCAN+rVV10 without spin–orbit coupling or phonons, as the bare bands' conductivity masses, averaged over each edge's carriers at 300 K", "program": "The DFT code and BoltzTraP2 26.3.1"}, "notes": ["A carrier's mass is the harmonic mean over directions.", "The distance to the next band is the least at one k-point, among the states within 0.1 eV of the edge.", "The moments are held in their order, which a real crystal may have lost at 300 K. Another order, even of nearly the same energy, can halve or double a heavy mass.", "Values are capped at 50 mₑ. A heavier mass is only rough, and the interpolation's noise can make it far too light.", "Coordinates of k are in the reciprocal axes of the conventional cell.", "The remaining notes are on the crystal's structure and ground state.", "Without a U, the gap in r²SCAN+rVV10 of a compound with moments on an open d shell can be several times too narrow.", "r²SCAN+rVV10 can choose the wrong magnetic order, or give one to a crystal that really has none."], "caution": "Some of these results are doubtful; see the notes after them.", "values": {"electron_mass_mₑ": 3.3, "electron_masses_by_direction_mₑ": {"at 2° from a": 1.5, "at 10° from the normal to the ac plane": 4.3, "normal to the ab plane": "over 50"}, "electron_density_of_states_mass_mₑ": 3.4, "effective_density_of_conduction_states_at_300_K_per_cm3": 1.6e+20, "conduction_bottom_at": "zone-boundary point k = (−0.5, 0.5, 0.5)", "distance_to_the_next_conduction_band_of_its_spin_eV": 0.11, "hole_mass_mₑ": 11, "hole_masses_by_direction_mₑ": {"along c": 4.0, "at 6° from b": "over 50", "at 4° from the normal to the bc plane": "over 50"}, "hole_density_of_states_mass_mₑ": 9.0, "effective_density_of_valence_states_at_300_K_per_cm3": 6.7e+20, "valence_top_at": "zone-boundary point k = (−0.5, 0.5, 0.5)", "distance_to_the_next_valence_band_of_its_spin_eV": 0.02}, "structure": {"cell": {"a": 9.721, "b": 9.786, "c": 10.752, "alpha": 95.15, "beta": 104.42, "gamma": 102.39}, "sites": [["Mn", "2i", 0.1142, 0.2339, 0.4719], ["Mn", "2i", 0.347, 0.7161, 0.1969], ["W", "2i", 0.4263, 0.7346, 0.7127], ["C", "2i", 0.0128, 0.6204, 0.1958], ["C", "2i", 0.0317, 0.6819, 0.0111], ["C", "2i", 0.0587, 0.9697, 0.2492], ["C", "2i", 0.0708, 0.9334, 0.3707], ["C", "2i", 0.1265, 0.3987, 0.8813], ["C", "2i", 0.1604, 0.1207, 0.7312], ["C", "2i", 0.2102, 0.7725, 0.6766], ["C", "2i", 0.2738, 0.5369, 0.6325], ["C", "2i", 0.3723, 0.7267, 0.8944], ["C", "2i", 0.3765, 0.1665, 0.1362], ["C", "2i", 0.3565, 0.7326, 0.5063], ["C", "2i", 0.3984, 0.2506, 0.3732], ["C", "2i", 0.4789, 0.4373, 0.2315], ["C", "2i", 0.4694, 0.9603, 0.7233], ["N", "2i", 0.0676, 0.1232, 0.6182], ["N", "2i", 0.0877, 0.0649, 0.8126], ["N", "2i", 0.0896, 0.7816, 0.6485], ["N", "2i", 0.111, 0.6705, 0.1275], ["N", "2i", 0.1119, 0.3592, 0.9974], ["N", "2i", 0.1865, 0.4327, 0.582], ["N", "2i", 0.2663, 0.1093, 0.0611], ["N", "2i", 0.2969, 0.2395, 0.4137], ["N", "2i", 0.3524, 0.7259, 0.9966], ["N", "2i", 0.3228, 0.7253, 0.3939], ["N", "2i", 0.4262, 0.531, 0.2054], ["N", "2i", 0.4964, 0.9166, 0.2615], ["H", "2i", 0.049, 0.6026, 0.2948], ["H", "2i", 0.0745, 0.7172, 0.933], ["H", "2i", 0.1399, 0.0143, 0.2022], ["H", "2i", 0.1389, 0.0604, 0.9079], ["H", "2i", 0.1682, 0.9389, 0.4474], ["H", "2i", 0.1956, 0.3598, 0.0752], ["H", "2i", 0.2321, 0.4369, 0.8653], ["H", "2i", 0.2782, 0.1555, 0.7555]], "relaxed_in": "r²SCAN+rVV10", "starting_structure": "a measured one from the Crystallography Open Database"}, "ground_state": {"method": "r²SCAN+rVV10", "program": "dft", "energy_above_hull_meV_per_atom": 292, "magnetic_order": "antiferromagnetic"}, "notes_on_the_results": {"notes": ["Electrons, whose edge lies at the zone-boundary point k = (−0.5, 0.5, 0.5): 1.52 mₑ at 2° from a, 4.26 at 10° from the normal to the ac plane and 54 normal to the ab plane, with a harmonic mean of 3.29. Their density-of-states mass, with all bands and valleys, is 3.43 mₑ. At the edge's own wavevector, the next band of its spin lies 0.22 eV higher. Among the states within 0.1 eV of the edge, that vertical distance falls to about 0.11 eV.", "Holes, whose edge lies at the zone-boundary point k = (−0.5, 0.5, 0.5): 3.96 mₑ along c, 110 at 6° from b and 440 at 4° from the normal to the bc plane, with a harmonic mean of 11.4. Their density-of-states mass, with all bands and valleys, is 8.97 mₑ. At the edge's own wavevector, the next band of its spin lies 0.17 eV lower. Among the states within 0.1 eV of the edge, that vertical distance falls to about 0.02 eV.", "HSE06 puts the valence top at zone-boundary point k = (0.5, 0, 0), so the holes' masses may differ from these.", "The remaining notes are on the crystal's structure and ground state.", "The crystal's relaxation moved far from the starting structure."], "on_the_method": {"known_error": "We have no test on magnets or on bands as narrow as its electrons' and holes', whose masses depend strongly on the functional, and whose real carriers often hop as small polarons."}}, "run_times": {"this_property": ["r²SCAN+rVV10 single point with band energies, 5 runs (74 atoms, 48 k-points, spin-polarised): from 2.6 min (bands at 37 k-points) to 13 min (bands at 320 k-points) on 16 vCPUs (AMD EPYC), summing to 39 min.", "BoltzTraP2, band interpolation and Boltzmann transport (74 atoms, 12 bands, 339 irreducible k-points): 5 s on 4 vCPUs (AMD EPYC).", "Together these used 10 vCPU-hours."]}}